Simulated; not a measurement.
{"step": "CH2CN* → CH2* + CN*", "face": "CoAl(110)", "about": "Part of a network of reactions for the thermal atomic layer deposition of CoAl on itself. The slab was cut from the crystal at rev-vdW-DF2's lattice (a = 2.839 Å), and is 6.2 Å thick, with its lowest 50% of atoms held and Al and Co outermost. It's the face that NiAl and RhAl have lowest in rev-vdW-DF2, and its surface energy is 5% above that of CoAl's own lowest, (210), at the middle of the film's range of chemical potentials. In rev-vdW-DF2's tests of this slab with Cl, CO and an adatom, a finer k-mesh than the energies' moved an energy of adsorption by up to 0.02 eV (0.8%), a wider cell (where the site was the same) by 0.006 eV (0.3%), and more held layers by 0.04 eV (1.9%), where the percentages are of those energies' mean size. The clean slab has no moment in rev-vdW-DF2, but r²SCAN+rVV10 has a magnetic state that is 41 meV an atom lower, which isn't used.", "method": "Plane-wave PAW DFT in our DFT code. rev-vdW-DF2 made the structures and vibrations, from starts that learned potentials proposed, and r²SCAN+rVV10, optB88-vdW and RPBE are single points on those structures. optB88-vdW is close kin to rev-vdW-DF2, so their agreement shows little, and RPBE has no dispersion, so it binds large fragments too weakly. A star marks what is adsorbed. Each fragment is alone in its cell on a clean face, where a film that grows is crowded and rough. Energies are electronic, with no zero-point energy unless they say so. The slab is Al32Co32, with its lowest 32 atoms held, in a cell of 0.91 nm² by 22.5 Å, with a dipole correction. Its k-mesh is 2×2 shifted for structures and 3×3 shifted for energies, which are extrapolated from a Gaussian smearing of 0.2 eV. Each energy had a search for lower electronic states. rev-vdW-DF2's also tested for a magnet, and the other methods have spin only where it found one. Wavenumbers are with the slab held still, so by the reduced mass the stretch of a bond to one of its atoms is too low, by up to about half where that atom is much the lighter. Reactants and products are each at their lowest found, and apart, from runs that aren't among those timed here. Atoms count as bonded within 1.22 times the sum of their covalent radii plus 0.1 Å, and hollows of different stacking aren't told apart.", "search": "The learned potential PET-MAD began 18 scans and 40 guesses with the bonds half made, and refined the lowest, which it also tried at 24 other places. Another learned potential climbed from 32 copies of the lowest tops. DFT tried 4 of the lowest paths, and a lower one may exist. Moves between sites and conformers are taken to be faster than the step. One calculator jumped between all these structures, which is the likely cause of any warning on its trajectory's energy.", "known_errors": ["Against 15 barriers of small molecules on Ru, Rh, Ir and NiAl, derived from measurements (three are those of functionals that match molecular beams, one of them RPBE), the mean absolute error was 0.41 eV (46% of the mean size) in rev-vdW-DF2, 0.50 (55%) in r²SCAN+rVV10, 0.35 (39%) in optB88-vdW and 0.16 (18%) in RPBE. On average rev-vdW-DF2 put the 7 from the gas 0.56 eV (77%) too low, the 5 splittings on the surface 0.29 eV (31%) too low and the 3 recombinations 0.28 eV (22%) too high. In rev-vdW-DF2, 29 differences between them of over 0.2 eV (0.87 on average) were 58% off, and 86% had the right sign. So rev-vdW-DF2 missed our pass mark (0.2 eV and 25%, with differences under 50% off and 85% right in sign). RPBE met it. Trends between faces are barely tested. No measured case had a halogen, a precursor or a large ligand, or was on Mo or a silicide.", "A random 162 steps were searched again on PET-MAD alone, about three times as hard and from another seed. In rev-vdW-DF2 its top was over 0.1 eV lower (about 14% of a typical barrier) in 24, and that much higher in 11. Only 10 of the lower ones were converged saddles that lead to the products, and those were at most 0.5 eV lower.", "As a test of the program alone, VASP made r²SCAN+rVV10 single points on the same structures for 1099 steps of smaller fragments without spin. Its barriers differed from our DFT code's by a mean 0.004 eV (0.6% of their mean size), and by at most 0.03."], "outcome": "The top is a saddle that was converged on DFT's forces, with a negative curvature along its mode. DFT relaxations from its two sides gave the structures before and after it. Those could stop at 0.05 eV/Å, so either may be a shelf and no true minimum.", "top_above_the_reactants_eV": {"rev-vdW-DF2": 1.08, "r²SCAN+rVV10": 1.01, "optB88-vdW": 1.15, "RPBE": 1.05, "range": "0.14 eV, 13% of their mean size (0.14 eV without RPBE)"}, "reaction_energy_eV": {"rev-vdW-DF2": 0.05, "r²SCAN+rVV10": -0.21, "optB88-vdW": 0.16, "RPBE": 0.1, "range": "0.37 eV, 285% of their mean size (0.37 eV without RPBE)", "signs": "differ"}, "rates": {"about": "By transition-state theory, at kT/h over the highest in free energy of the top and the two sides, with no tunnelling, diffusion or count of equivalent paths. Where two fragments meet, a constant is per site, and is to be multiplied by both coverages. The adsorbate's atoms vibrate harmonically on a rigid slab, with imaginary modes and those under 50 cm⁻¹ raised to that, which understates the entropy of what is loosely bound.", "°C": [200, 300, 400], "forward": {"rev-vdW-DF2_zero_point_change_to_the_top_eV": -0.08, "rev-vdW-DF2_prefactor_over_the_top_at_300_°C_per_s": "5.4e+12", "log10_rate_constant_per_s": {"rev-vdW-DF2": [2.0, 4.0, 5.3], "r²SCAN+rVV10": [2.7, 4.5, 5.8], "optB88-vdW": [1.3, 3.3, 4.8], "RPBE": [2.3, 4.2, 5.5], "range": [1.4, 1.2, 1.0], "range_without_RPBE": [1.4, 1.2, 1.0]}}, "backward": {"rev-vdW-DF2_zero_point_change_to_the_top_eV": 0.07, "rev-vdW-DF2_prefactor_over_the_top_at_300_°C_per_s": "2.3e+12", "log10_rate_constant_per_s": {"rev-vdW-DF2": [0.7, 2.7, 4.1], "r²SCAN+rVV10": [-1.4, 1.0, 2.7], "optB88-vdW": [1.2, 3.1, 4.5], "RPBE": [1.6, 3.4, 4.8], "range": [3.0, 2.4, 2.1], "range_without_RPBE": [2.6, 2.1, 1.8]}}}, "in_rev-vdW-DF2": {"apart": {"CH2CN*": "C to 1 Al and 1 Co; N to 1 Al and 2 Co", "CH2*": "C to 2 Al and 2 Co; H to 1 Co", "CN*": "C to 1 Al and 2 Co; N to 1 Al and 1 Co"}, "along_the_path": {"before": {"eV_against_the_top_on_the_structures_mesh": -0.87, "parting_C1–C4_Å": 1.41, "bonded": "C to 1 Co; C to 2 Co; N to 1 Al and 1 Co"}, "top": {"eV_against_the_top_on_the_structures_mesh": 0.0, "parting_C1–C4_Å": 1.83, "bonded": "C to 1 Al and 1 Co; C to 1 Al and 2 Co; N to 1 Al and 1 Co"}, "after": {"eV_against_the_top_on_the_structures_mesh": -0.85, "parting_C1–C4_Å": 2.82, "bonded": "C to 1 Al and 2 Co (×2); N to 1 Al and 1 Co"}}, "at_the_top": {"bonds_to_the_slab_Å": {"C1–Co(s)": [2.0], "C1–Al(s)": [2.23], "C4–Co(s)": [1.76, 2.35], "C4–Al(s)": [2.3], "N5–Al(s)": [2.11], "N5–Co(s)": [2.19]}, "own_bonds_Å": {"C1–H2": 1.11, "C1–H3": 1.1, "C1–C4": 1.83, "C4–N5": 1.25}, "bader_charge_e": -1.44, "bader_charges_e": {"C1": -0.58, "H2": 0.03, "H3": 0.07, "C4": 0.39, "N5": -1.35}, "work_function_eV": {"clean": 5.0, "with_it": 4.88}, "d_band_centre_of_the_bonded_atoms_when_clean_eV": -0.72, "moment_of_the_cell_μB": 0.63, "largest_move_of_a_slab_atom_Å": 0.2, "wavenumbers_cm-1": "468i 163 214 231 305 372 497 562 613 839 924 1375 1597 2837 3023", "structure_Å": "C1 0.00 0.00 1.47; H2 0.75 -0.65 1.98; H3 -0.37 0.70 2.23; C4 -1.22 -1.35 1.26; N5 -1.31 -2.52 1.67; Al(s) 1.53 -0.53 -0.06; Co(s) -1.08 -0.34 -0.17; Al(s) -0.07 -2.91 0.02; Co(s) -2.60 -2.69 -0.09"}}, "doubts": ["Some of these results are doubtful; see the notes after them."], "notes_on_the_results": {"doubts": ["The top has a moment, but r²SCAN+rVV10 would make the whole slab a magnet. So that method ran without spin, and its energy includes rev-vdW-DF2's change with spin, of -0.00 eV."]}, "run_times": ["a search for a fragment's poses with the learned potential PET-MAD (69 atoms): 446 s on 16 vCPUs (Intel Xeon).", "a search for a step's saddles with the learned potential PET-MAD (69 atoms): 287 s on 16 vCPUs (AMD EPYC).", "rev-vdW-DF2 search for a saddle and its ends in our DFT code, with the learned potential PET-MAD choosing the steps, 2 runs (69 atoms): 406 to 421 s each on 16 vCPUs (AMD EPYC, Intel Xeon).", "rev-vdW-DF2 relaxation of a slab in our DFT code (64 atoms): 17 s on 16 vCPUs (AMD EPYC).", "rev-vdW-DF2 single point on a slab in our DFT code, with a search for lower electronic states, 4 runs (64 to 69 atoms): 11 to 386 s each on 16 vCPUs (AMD EPYC).", "r²SCAN+rVV10 single point on a slab in our DFT code, with a search for lower electronic states, 2 runs (64 to 69 atoms): 62 to 68 s each on 16 vCPUs (AMD EPYC).", "optB88-vdW single point on a slab in our DFT code, with a search for lower electronic states, 2 runs (64 to 69 atoms): 23 to 1,097 s each on 16 vCPUs (AMD EPYC, Intel Xeon).", "RPBE single point on a slab in our DFT code, with a search for lower electronic states, 2 runs (64 to 69 atoms): 15 to 930 s each on 16 vCPUs (AMD EPYC, Intel Xeon).", "searches for saddles and their ends with a learned potential, and not DFT (69 atoms): 15 s on one shared H100.", "rev-vdW-DF2 force constants of an adsorbate by finite differences in our DFT code (69 atoms): 252 s on 16 vCPUs (AMD EPYC)."]}